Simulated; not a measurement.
{"formula": "RbRhUS3", "space_group": "Cmcm", "property": "altermagnetism and spin splitting", "method": {"name": "r²SCAN", "program": "The DFT code and BoltzTraP2 26.3.1", "known_error": "Its classing of a given order agreed with a second analysis for all 137 antiferromagnets in our tests, and r²SCAN overstated the largest splitting by 40% in the one metal that we set against photoemission (Yang et al., arXiv:2405.12575)."}, "notes": ["The remaining notes are on the crystal's structure and ground state.", "A partly filled 5f shell has several states in r²SCAN, and a calculation can end in one that is up to 0.1 eV per atom above the lowest, with another gap and another ranking of the magnetic orders.", "The moments on uranium are the spins alone, without the orbital moment, which opposes the spin and is usually as large or larger. The real moments on uranium, and their order, may be quite different, or they may vanish.", "r²SCAN puts the filled 5f levels of uranium too high and the empty ones too low, which can close a gap.", "r²SCAN can give a metal moments that are too large, or that the real one lacks, and can choose the wrong order."], "caution": "Some of these results are doubtful; see the notes after them.", "structure": {"cell": {"a": 3.752, "b": 15.052, "c": 10.239}, "sites": [["Rb", "4c", 0, 0.2588, 0.25], ["Rh", "4c", 0, 0.5347, 0.25], ["U", "4a", 0, 0, 0], ["S", "4c", 0, 0.9445, 0.25], ["S", "8f", 0, 0.3767, 0.5535]], "relaxed_in": "r²SCAN", "starting_structure": "a calculated one from the Alexandria database"}, "values": {"is_altermagnet": true, "largest_spin_moment_within_a_sphere_μB": 1.44, "wave_type": "d", "mean_splitting_in_the_top_1_eV_of_filled_states_eV": 0.01, "mean_splitting_in_the_bottom_1_eV_of_empty_states_eV": 0.006, "largest_splitting_in_those_filled_states_eV": 0.088, "largest_spin_polarisation_of_a_current_percent": null, "is_clearly_below_other_sorts_of_order": false, "best_other_order_less_best_altermagnet_meV_per_magnetic_atom": -0.2}, "ground_state": {"method": "r²SCAN", "program": "dft", "energy_above_hull_meV_per_atom": 18, "magnetic_order": "antiferromagnetic", "kind_of_order_is_decided_in_this_method": false}, "notes_on_the_results": {"notes": ["In the calculated order, spins are parallel out to 3.75 Å, and opposed in all of the U–U pairs at 5.12 Å and in all at 6.35 Å. The real crystal's pattern can be another.", "It is an altermagnet, of d-wave type. No translation or inversion takes one spin's atoms to the other's, but a twofold rotation does. So the two spins' bands are split, with a sign that changes across two surfaces through Γ. Of the orders that were searched, the best that isn't an altermagnet lies within 4 meV per U of it, which is too close to rank. That compares the best order of each sort on the structure and k-points of the search's rougher runs, and so leaves out what each gains by relaxing. The two oppose about the same shares of the near pairs of spins, so a list of orders by those shares may show them as one. An order that alternates from cell to cell is no altermagnet. For each of the 5 distinct ways to double the cell, the one that is most like this order was also run, with no atom moved from this order's own relaxed structure. The lowest of those, which alternates across the (010) planes, lies within 4 meV per U of it, which is too close to rank. The energy that is given for the best other order counts the lowest of the doubled cells too.", "The splittings leave out spin–orbit coupling, and are between each band and the same band of the other spin at its k-point. A mean splitting is over a mesh of 251 k-points that is skewed to keep off the planes where symmetry allows no splitting. The largest splitting found in the top 1 eV of the filled states is 0.088 eV, between −0.22 and −0.13 eV from the Fermi level, at a point near k = (0.01, 0.44, 0.31). Bands are paired in order of energy, which understates a splitting where they cross. By BoltzTraP2, at 300 K and with one relaxation time for both spins, a current is polarised by 2% at most, which is less than the k-mesh resolves. Here k is in the reciprocal axes of the conventional cell.", "The remaining notes are on the crystal's structure and ground state.", "The magnetic order is undecided, since the lowest states are too close to rank with confidence.", "Spin–orbit coupling takes the ground state's density of states at the Fermi level from 0.33 to 0.40 per eV per atom."]}, "run_times": {"this_property": ["r²SCAN single point with band energies (12 atoms, 320 k-points, bands at 125 k-points, spin-polarised): 52 s on 16 vCPUs (Intel Xeon).", "BoltzTraP2, band interpolation and Boltzmann transport for one spin (12 atoms, 8 bands, 241 irreducible k-points): 2 s on 16 vCPUs (Intel Xeon).", "r²SCAN single point, 6 runs (spin-polarised): from 22 s (12 atoms, 160 k-points) to 2.4 min (24 atoms, 80 k-points) on 16 vCPUs (Intel Xeon), summing to 6.8 min.", "Together these used 2.1 vCPU-hours."]}}